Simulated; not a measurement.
{"formula": "SmCoGa2", "space_group": "Cmmm", "property": "magnetic moments under pressure", "method": {"name": "r²SCAN, from cells of slightly less and more volume with the shape and atoms relaxed, at 0 K", "program": "our DFT code", "known_error": "In our tests of r²SCAN on three strongly magnetic metals, the net moment's fall with pressure was within 12% of the measured one in two of them, but three times too small in YFe₂, and in 29 crystals whose d ln m/d ln V was 1 or more, another meta-GGA found no magnetic order in half, and typically differed by a factor of two in the rest; none of those tests used our PAW files with 4f in the core."}, "notes": ["The remaining notes are on the crystal's structure and ground state.", "Sm is calculated as trivalent, with its 4f electrons held in the core, so their moment and levels are left out. Its PAW file is pslibrary's, regenerated with an added f projector that was set by agreement with VASP.", "r²SCAN puts the magnetic metals Cr, Fe and Co too low in energy beside many of their compounds, so one that has been made can seem unstable, most of all where that element is among its competing phases.", "r²SCAN can give a metal moments that are too large, or that the real one lacks, and can choose the wrong order."], "caution": "The crystal's structure or ground state is in some doubt; see the notes after the results.", "values": {"log_moment_slope_with_log_volume": 1.93, "hydrostatic_bulk_modulus_GPa": 93.2}, "structure": {"cell": {"a": 4.115, "b": 17.623, "c": 4.092}, "sites": [["Sm", "4i", 0, 0.3557, 0], ["Co", "4j", 0, 0.0723, 0.5], ["Ga", "2a", 0, 0, 0], ["Ga", "2c", 0.5, 0, 0.5], ["Ga", "4j", 0, 0.2083, 0.5]], "relaxed_in": "r²SCAN", "starting_structure": "a calculated one from the Materials Project"}, "ground_state": {"method": "r²SCAN", "program": "our DFT code", "energy_above_hull_meV_per_atom": 67, "magnetic_order_without_4f_moments": "antiferromagnetic"}, "notes_on_the_results": {"notes": ["With 2% less and more volume (steps of 0.02 in ln V), and the shape and atoms relaxed, in the same magnetic order, the pressure changes by +1.94 and −1.79 GPa, which is a bulk modulus of 93.2 GPa. Each 1% of volume changes a by 0.33%, b by 0.23% and c by 0.44%.", "The integral of the spin density's size, which is 0.47 μB per atom, changes by −4.03% when squeezed and by +3.70% when stretched, so d ln m/d ln V is 1.93.", "The remaining notes are on the crystal's structure and ground state.", "In its magnetic order, a distortion strains the crystal by up to 0.2% and shifts atoms by up to 0.01 Å, which is averaged out in the structure that is given."]}, "run_times": {"this_property": ["Our DFT code, r²SCAN relaxation in a fixed cell, 9 runs (16 atoms, 288 k-points, spin-polarised): from 68 s (1 step) to 2.5 min (4 steps) on 16 vCPUs (AMD EPYC), summing to 16 min."]}}